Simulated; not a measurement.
{"formula": "SrSc4Pt5", "space_group": "P4/mmm", "property": "electric field gradients and quadrupole couplings", "method": {"name": "r²SCAN", "program": "dft", "known_error": "These runs use's own PAW data, which differ from the ground state's."}, "notes": ["The gradients are for atoms at rest. Vzz is the tensor's principal value of largest size. A coupling is the size of eQVzz/h, for the isotope's tabulated quadrupole moment Q (Stone, IAEA, INDC(NDS)-0833, 2021). A site's number counts its element's sites in the structure's order.", "Spin–orbit coupling is left out, which can move the gradients at and beside Pt. In our tests it moved some heavy elements' by next to nothing, and Bi's in Bi₂Se₃ by over half."], "caution": "Some of these results are doubtful; see the notes after them.", "values": {"sites": {"Sr": {"Vzz_1e21_V_per_m2": -9.12, "asymmetry": 0.0, "isotope": "87Sr", "quadrupole_coupling_size_MHz": 67.3, "highest_NQR_line_MHz": 11.2}, "Sc1": {"Vzz_1e21_V_per_m2": 1.08, "asymmetry": 0.0, "isotope": "45Sc", "quadrupole_coupling_size_MHz": 5.73, "highest_NQR_line_MHz": 1.23}, "Sc2": {"Vzz_1e21_V_per_m2": 0.96, "asymmetry": 0.0, "isotope": "45Sc", "quadrupole_coupling_size_MHz": 5.12, "highest_NQR_line_MHz": 1.1}, "Pt1": {"Vzz_1e21_V_per_m2": -7.35, "asymmetry": 0.0, "Vzz_axis": "along c (towards a neighbouring Pt)"}, "Pt2": {"Vzz_1e21_V_per_m2": -11.6, "asymmetry": 0.0, "Vzz_axis": "along c"}, "Pt3": {"Vzz_1e21_V_per_m2": -7.59, "asymmetry": 0.0, "Vzz_axis": "along c (towards a neighbouring Pt)"}}}, "structure": {"cell": {"a": 3.335, "c": 17.026}, "sites": [["Sr", "1a", 0, 0, 0], ["Sc", "2g", 0, 0, 0.2151], ["Sc", "2g", 0, 0, 0.4058], ["Pt", "1d", 0.5, 0.5, 0.5], ["Pt", "2h", 0.5, 0.5, 0.1337], ["Pt", "2h", 0.5, 0.5, 0.3161]], "relaxed_in": "r²SCAN", "starting_structure": "a calculated one from the Alexandria database"}, "ground_state": {"method": "r²SCAN", "program": "dft", "energy_above_hull_meV_per_atom": 13, "magnetic_order": "none"}, "notes_on_the_results": {"notes": ["At Pt1, a coarser mesh of k-points changes the gradient by 7%.", "By Löwdin's projections in the DFT code, Pt1's d orbitals hold 9.05 electrons, and dxy + dx²−y² − (dxz + dyz)/2 − dz² is +0.03, with z along the axis of Vzz; Pt2's d orbitals hold 9.08 electrons, and dxy + dx²−y² − (dxz + dyz)/2 − dz² is −0.03, with z along the axis of Vzz; Pt3's d orbitals hold 9.06 electrons, and dxy + dx²−y² − (dxz + dyz)/2 − dz² is +0.03, with z along the axis of Vzz. These counts move charge from anions to cations, so they compare only between sites with like neighbours, and to about 0.03 electron. A positive imbalance makes Vzz more positive, but uneven p orbitals, which aren't counted, often outweigh it.", "The gradient at Pt1, Pt2 and Pt3 is what is left of large parts that cancel.", "At Sr, Sc1 and Sc2, a coarser mesh of k-points may change the gradient by up to a quarter, or by 0.04 × 10²¹ V/m² where it is small.", "We haven't compared a gradient at Pt1, Pt2 and Pt3 with measurement, so the known error doesn't cover it."]}, "run_times": {"this_property": ["r²SCAN single point with electric field gradients (10 atoms, 2,166 k-points): 3.0 min on 4 vCPUs (Intel Xeon).", "r²SCAN single point with electric field gradients on a coarser k-mesh as a check (10 atoms, 968 k-points): 56 s on 4 vCPUs (Intel Xeon).", "r²SCAN single point (10 atoms, 484 k-points): 28 s on 4 vCPUs (AMD EPYC).", "Together these used 18 vCPU-minutes."]}}